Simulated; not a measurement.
{"material": "Ni₄B₃ on GaAs(001)", "family": "metallic compounds on III–V and II–VI semiconductors", "design": {"semiconductor": "GaAs", "face": "(001)", "contact": "Ni4B3"}, "name": "Ni₄B₃ on GaAs(001)", "semiconductor": "GaAs", "semiconductor_face": "(001)", "contact": "Ni4B3", "contact_structure": "relaxed from COD 1510942", "contact_space_group": "C2/c", "spin": "none, so any magnetic order is left out", "terminating_element": null, "segregated_element": null, "method": "Periodic cells of alternating semiconductor and contact, each with two interfaces and its own orientation of the contact, which takes the strain. The learned potential PET-MAD chose each cell's endings and arrangement. Our DFT code then relaxed all but the semiconductor's middle in r²SCAN (PAW, 480 eV). A barrier joins r²SCAN's Fermi level to the bulk's HSE06 band edges through the electrostatic potential in that middle, with spin–orbit coupling in the valence edge. It and the interface energy are means of the cell's two interfaces. The interface energy is against the bulk semiconductor and the strained contact, whose strain energy is the learned potential's, at the chemical potentials given, which are in the middle of any range that is left free, and against the pure element for any added atoms. That with no reservoir has each cell at the potentials that favour it least, of those that the two crystals allow. A relaxation has settled once its forces are under 0.12 eV/Å and the next step promises under 0.03 eV, or once they are under 0.35 eV/Å and two steps have gained under 0.03 eV.", "check_against_measurements": {"summary": "This method failed its comparison with measurements on such contacts. Against 47 published barriers of cleanly laid contacts on III–V crystals, nearly all pure metals and two on an antimony-covered face, it was 0.30 eV off (root mean square), and 0.19 eV too low on average. The difference between two contacts on one crystal was 0.22 eV off, which is worse than the 0.17 eV of predicting none, though the difference between two semiconductors under one metal did beat that. These compounds, the ordered alloys and interface energies are unchecked. So these values are this method's, and aren't known to be a real contact's.", "properties": {}}, "notes": ["with one cell, the barrier is that of the arrangement found, and another search could give a different one", "arsenic's chemical potential is against its layers as r²SCAN relaxed them, which lie much further apart than in grey arsenic", "every interface is clean and at 0 K; the search lets the outer 3 to 4 Å of each crystal mix, which for a reactive metal can take up most or all of the contact, as that may be only 11 Å thick", "the search is short and can miss the lowest arrangement, and the barriers have no image lowering or band bending", "the k-mesh is shifted to leave out the zone's centre, so states at a band's very edge aren't sampled; a negative barrier means that the Fermi level lies in the band, and its size is rough", "VASP supplied the band edges' small steps from the k-mesh to the true extrema, and the spin–orbit shift"], "electron_barrier_eV": 0.62, "hole_barrier_eV": 0.61, "hse06_band_gap_eV": 1.23, "interface_energy_J_per_m2": 1.36, "interface_energy_with_no_reservoir_J_per_m2": 1.63, "values_are": "means over the cells", "cells_without_a_result": 0, "barrier_standard_error_eV": 0.14, "barrier_standard_error_is": "from the 0.14 eV by which such a contact's cells usually scatter", "chemical_potentials_against_the_elements_eV": {"Ga": -0.45, "As": -0.45, "Ni": -0.24, "B": -0.33}, "cells": [{"contact_face": "(11-1)", "contact_strains_percent": [1.5, -2.4], "area_angstrom2": 64.3, "formula": "As28B47Ga32Ni64", "electron_barrier_eV": 0.62, "hole_barrier_eV": 0.61, "interface_energy_J_per_m2": 1.36, "k_mesh": [4, 4, 1], "largest_force_eV_per_angstrom": 0.052, "relaxation_settled": true, "thickest_mixed_layer_angstrom": 0.0, "contact_atoms": 111, "contact_atoms_over_3.6_angstrom_from_the_semiconductors": 75, "structure_from_the_learned_potential": {"lattice_angstrom": [[8.019, 0.0, 0.0], [0.0, 8.019, 0.0], [-3.919, -3.091, 35.809]], "species": ["Ni", "Ni", "Ni", "Ni", "Ni", "Ni", "B", "B", "B", "B", "B", "B", "Ni", "Ni", "Ni", "Ni", "B", "B", "B", "B", "B", "Ni", "Ni", "Ni", "Ni", "Ni", "Ni", "Ga", "Ga", "Ga", "Ga", "As", "As", "As", "As", "Ga", "Ga", "Ga", "Ga", "As", "As", "As", "As", "Ga", "Ga", "Ga", "Ga", "As", "As", "As", "As", "Ga", "Ga", "Ga", "Ga", "As", "As", "As", "As", "Ga", "Ga", "Ga", "Ga", "As", "As", "As", "As", "Ga", "Ga", "Ga", "Ga", "As", "As", "As", "As", "Ga", "Ga", "Ga", "Ga", "As", "As", "As", "As", "Ga", "Ga", "Ga", "Ga", "Ni", "Ni", "Ni", "Ni", "Ni", "Ni", "B", "B", "B", "B", "B", "B", "Ni", "Ni", "Ni", "Ni", "B", "B", "B", "B", "B", "B", "Ni", "Ni", "Ni", "Ni", "Ni", "Ni", "Ni", "Ni", "Ni", "Ni", "Ni", "Ni", "B", "B", "B", "B", "B", "B", "Ni", "Ni", "Ni", "Ni", "B", "B", "B", "B", "B", "B", "Ni", "Ni", "Ni", "Ni", "Ni", "Ni", "Ni", "Ni", "Ni", "Ni", "Ni", "Ni", "B", "B", "B", "B", "B", "B", "Ni", "Ni", "Ni", "Ni", "B", "B", "B", "B", "B", "B", "Ni", "Ni", "Ni", "Ni", "Ni", "Ni"], "cartesian_positions_angstrom": [[4.951, 3.451, -13.658], [0.866, 3.403, -13.664], [0.94, 0.913, -13.623], [4.982, 0.97, -13.531], [6.957, 5.002, -13.539], [2.935, 4.99, -13.538], [2.962, 0.506, -13.22], [6.967, 0.483, -13.201], [4.018, 7.04, -12.994], [7.96, 6.93, -13.0], [4.952, 5.355, -12.914], [0.931, 5.272, -12.907], [2.865, 2.463, -12.556], [6.817, 2.287, -12.334], [1.936, 6.98, -12.324], [5.94, 7.03, -12.284], [3.913, 4.05, -11.923], [4.804, 2.4, -11.894], [7.918, 3.925, -11.894], [0.81, 2.332, -11.819], [1.862, 0.901, -11.756], [7.979, 0.354, -11.418], [3.886, 0.571, -11.353], [5.865, 4.292, -11.308], [3.918, 5.922, -11.266], [7.913, 5.841, -11.269], [1.871, 4.291, -11.28], [5.91, 1.778, -10.099], [1.878, 6.369, -9.979], [5.934, 6.309, -9.954], [2.4, 1.918, -9.902], [6.034, 3.963, -8.74], [2.067, 4.044, -8.699], [6.001, 0.054, -8.356], [1.964, 0.065, -8.317], [0.013, 3.961, -7.261], [4.072, 4.016, -7.222], [3.984, 8.024, -6.962], [7.994, 0.0, -6.937], [4.02, 5.964, -5.68], [4.008, 2.064, -5.677], [8.019, 5.93, -5.7], [8.014, 2.058, -5.665], [6.015, 2.005, -4.253], [6.015, 6.015, -4.253], [2.005, 2.005, -4.253], [2.005, 6.015, -4.253], [6.015, 4.01, -2.835], [6.015, 0.0, -2.835], [2.005, 4.01, -2.835], [2.005, 0.0, -2.835], [0.0, 0.0, -1.418], [0.0, 4.01, -1.418], [4.01, 0.0, -1.418], [4.01, 4.01, -1.418], [0.0, 2.005, 0.0], [0.0, 6.015, 0.0], [4.01, 2.005, 0.0], [4.01, 6.015, 0.0], [2.005, 6.015, 1.418], [2.005, 2.005, 1.418], [6.015, 6.015, 1.418], [6.015, 2.005, 1.418], [2.005, 0.0, 2.835], [2.005, 4.01, 2.835], [6.015, 0.0, 2.835], [6.015, 4.01, 2.835], [4.01, 4.01, 4.253], [4.01, 0.0, 4.253], [8.019, 4.01, 4.253], [8.019, 0.0, 4.253], [4.008, 6.015, 5.683], [4.018, 2.004, 5.685], [8.017, 6.015, 5.682], [8.028, 2.004, 5.684], [2.015, 1.969, 7.096], [6.025, 1.97, 7.096], [6.012, 6.062, 7.091], [2.002, 6.061, 7.091], [5.99, 4.006, 8.496], [1.98, 4.006, 8.496], [5.968, 0.015, 8.568], [1.958, 0.015, 8.568], [3.981, 4.178, 9.93], [7.991, 4.178, 9.93], [7.948, 7.75, 9.98], [3.938, 7.75, 9.98], [1.967, 4.325, 11.227], [5.977, 4.325, 11.227], [6.003, 1.736, 11.486], [1.994, 1.736, 11.486], [-0.006, 5.92, 11.534], [4.004, 5.92, 11.534], [4.026, 1.242, 11.748], [0.017, 1.242, 11.748], [0.989, 7.773, 12.014], [4.999, 7.773, 12.013], [5.98, 6.175, 12.03], [1.97, 6.175, 12.031], [7.996, 3.179, 12.26], [3.986, 3.179, 12.26], [6.976, 7.785, 12.639], [2.966, 7.785, 12.639], [0.994, 4.811, 12.998], [5.004, 4.81, 12.997], [1.95, 3.221, 13.046], [5.96, 3.22, 13.046], [2.959, 1.69, 13.283], [6.968, 1.689, 13.282], [6.975, 5.098, 13.624], [2.965, 5.097, 13.624], [4.95, 1.215, 13.674], [0.94, 1.215, 13.674], [0.969, 6.71, 13.813], [4.978, 6.709, 13.812], [6.979, 2.941, 14.878], [2.968, 2.942, 14.879], [1.0, 4.528, 15.054], [5.009, 4.527, 15.053], [6.978, 0.488, 15.074], [2.968, 0.487, 15.074], [0.998, 8.021, 15.38], [5.008, 8.02, 15.378], [2.034, 6.47, 15.545], [6.044, 6.47, 15.542], [7.002, 4.833, 15.664], [2.991, 4.834, 15.666], [0.959, 1.901, 16.109], [4.969, 1.899, 16.108], [-0.004, 6.49, 16.213], [4.006, 6.489, 16.212], [1.998, 3.542, 16.614], [6.008, 3.54, 16.611], [6.948, 1.929, 16.777], [2.939, 1.928, 16.772], [7.972, 0.368, 16.945], [3.961, 0.368, 16.943], [1.987, 7.912, 17.261], [5.996, 7.911, 17.258], [7.991, 3.856, 17.256], [3.98, 3.853, 17.255], [2.001, 5.432, 17.386], [6.013, 5.428, 17.38], [-0.01, 1.644, 18.539], [3.995, 1.641, 18.538], [2.02, 3.224, 18.657], [6.03, 3.209, 18.653], [0.001, 7.186, 18.668], [3.998, 7.181, 18.67], [2.032, 6.714, 18.992], [6.043, 6.714, 18.971], [3.059, 5.157, 19.139], [7.077, 5.154, 19.135], [-0.007, 3.537, 19.298], [4.002, 3.532, 19.297], [1.985, 0.595, 19.718], [5.997, 0.59, 19.72], [1.035, 5.181, 19.819], [5.043, 5.173, 19.784], [3.012, 2.247, 20.245], [7.026, 2.243, 20.244], [7.971, 0.618, 20.407], [3.955, 0.618, 20.394], [0.991, 7.083, 20.559], [4.995, 7.072, 20.526], [3.024, 6.636, 20.893], [7.041, 6.6, 20.842], [1.002, 2.559, 20.872], [5.005, 2.547, 20.875], [3.03, 4.144, 21.017], [7.041, 4.128, 21.021]]}, "structure_relaxed_in_r2scan": {"lattice_angstrom": [[8.019, 0.0, 0.0], [0.0, 8.019, 0.0], [-3.909, -3.062, 35.825]], "species": ["Ni", "Ni", "Ni", "Ni", "Ni", "Ni", "B", "B", "B", "B", "B", "B", "Ni", "Ni", "Ni", "Ni", "B", "B", "B", "B", "B", "Ni", "Ni", "Ni", "Ni", "Ni", "Ni", "Ga", "Ga", "Ga", "Ga", "As", "As", "As", "As", "Ga", "Ga", "Ga", "Ga", "As", "As", "As", "As", "Ga", "Ga", "Ga", "Ga", "As", "As", "As", "As", "Ga", "Ga", "Ga", "Ga", "As", "As", "As", "As", "Ga", "Ga", "Ga", "Ga", "As", "As", "As", "As", "Ga", "Ga", "Ga", "Ga", "As", "As", "As", "As", "Ga", "Ga", "Ga", "Ga", "As", "As", "As", "As", "Ga", "Ga", "Ga", "Ga", "Ni", "Ni", "Ni", "Ni", "Ni", "Ni", "B", "B", "B", "B", "B", "B", "Ni", "Ni", "Ni", "Ni", "B", "B", "B", "B", "B", "B", "Ni", "Ni", "Ni", "Ni", "Ni", "Ni", "Ni", "Ni", "Ni", "Ni", "Ni", "Ni", "B", "B", "B", "B", "B", "B", "Ni", "Ni", "Ni", "Ni", "B", "B", "B", "B", "B", "B", "Ni", "Ni", "Ni", "Ni", "Ni", "Ni", "Ni", "Ni", "Ni", "Ni", "Ni", "Ni", "B", "B", "B", "B", "B", "B", "Ni", "Ni", "Ni", "Ni", "B", "B", "B", "B", "B", "B", "Ni", "Ni", "Ni", "Ni", "Ni", "Ni"], "cartesian_positions_angstrom": [[4.964, 3.429, -13.694], [0.88, 3.396, -13.702], [0.919, 0.915, -13.596], [4.963, 0.944, -13.512], [6.96, 4.986, -13.527], [2.937, 4.978, -13.524], [2.945, 0.491, -13.215], [6.945, 0.462, -13.194], [3.992, 7.023, -12.985], [7.93, 6.906, -12.979], [4.953, 5.333, -12.933], [0.942, 5.255, -12.914], [2.863, 2.447, -12.581], [6.82, 2.269, -12.336], [1.917, 6.967, -12.316], [5.921, 6.991, -12.296], [3.922, 4.028, -11.944], [4.809, 2.389, -11.907], [7.928, 3.898, -11.914], [0.827, 2.335, -11.84], [1.851, 0.898, -11.752], [7.964, 0.319, -11.405], [3.874, 0.57, -11.337], [5.855, 4.28, -11.339], [3.903, 5.914, -11.274], [7.908, 5.817, -11.268], [1.876, 4.27, -11.29], [5.887, 1.765, -10.11], [1.878, 6.376, -9.978], [5.927, 6.31, -9.954], [2.406, 1.888, -9.888], [6.034, 3.967, -8.74], [2.06, 4.049, -8.705], [6.009, 0.061, -8.35], [1.974, 0.054, -8.288], [0.006, 3.981, -7.273], [4.07, 4.038, -7.237], [4.002, 8.042, -6.958], [7.995, 0.017, -6.934], [4.022, 5.974, -5.676], [4.008, 2.085, -5.673], [8.02, 5.94, -5.693], [8.015, 2.077, -5.662], [6.015, 2.005, -4.253], [6.015, 6.015, -4.253], [2.005, 2.005, -4.253], [2.005, 6.015, -4.253], [6.015, 4.01, -2.835], [6.015, 0.0, -2.835], [2.005, 4.01, -2.835], [2.005, 0.0, -2.835], [0.0, 0.0, -1.418], [0.0, 4.01, -1.418], [4.01, 0.0, -1.418], [4.01, 4.01, -1.418], [0.0, 2.005, 0.0], [0.0, 6.015, 0.0], [4.01, 2.005, 0.0], [4.01, 6.015, 0.0], [2.005, 6.015, 1.418], [2.005, 2.005, 1.418], [6.015, 6.015, 1.418], [6.015, 2.005, 1.418], [2.005, 0.0, 2.835], [2.005, 4.01, 2.835], [6.015, 0.0, 2.835], [6.015, 4.01, 2.835], [4.01, 4.01, 4.253], [4.01, 0.0, 4.253], [8.019, 4.01, 4.253], [8.019, 0.0, 4.253], [4.024, 6.008, 5.662], [4.019, 2.0, 5.678], [8.034, 6.008, 5.662], [8.028, 2.0, 5.678], [2.017, 1.949, 7.098], [6.026, 1.949, 7.098], [6.032, 6.026, 7.077], [2.022, 6.026, 7.077], [5.993, 3.986, 8.486], [1.983, 3.985, 8.485], [6.014, -0.026, 8.533], [2.004, -0.026, 8.533], [3.983, 4.194, 9.92], [7.993, 4.194, 9.92], [8.008, 7.755, 9.96], [3.999, 7.753, 9.96], [1.965, 4.358, 11.263], [5.975, 4.358, 11.262], [6.001, 1.792, 11.521], [1.992, 1.792, 11.522], [-0.017, 5.932, 11.536], [3.993, 5.931, 11.536], [4.01, 1.252, 11.719], [-0.0, 1.252, 11.719], [0.947, 7.782, 12.022], [4.956, 7.782, 12.021], [5.953, 6.211, 12.027], [1.943, 6.211, 12.028], [7.998, 3.201, 12.274], [3.988, 3.201, 12.274], [6.954, 7.793, 12.675], [2.944, 7.793, 12.674], [0.962, 4.824, 13.021], [4.972, 4.824, 13.021], [1.983, 3.256, 13.035], [5.993, 3.256, 13.035], [2.966, 1.695, 13.295], [6.975, 1.695, 13.294], [6.947, 5.129, 13.629], [2.938, 5.13, 13.628], [4.937, 1.187, 13.661], [0.928, 1.187, 13.659], [0.934, 6.7, 13.824], [4.943, 6.7, 13.823], [6.971, 2.967, 14.867], [2.962, 2.966, 14.868], [0.994, 4.542, 15.072], [5.003, 4.542, 15.074], [6.98, 0.525, 15.098], [2.97, 0.523, 15.099], [0.988, 8.023, 15.376], [4.999, 8.022, 15.376], [1.992, 6.456, 15.569], [6.001, 6.455, 15.569], [6.989, 4.842, 15.673], [2.98, 4.843, 15.674], [0.977, 1.905, 16.095], [4.986, 1.904, 16.092], [-0.034, 6.494, 16.232], [3.977, 6.495, 16.235], [1.987, 3.55, 16.628], [5.998, 3.546, 16.628], [6.976, 1.951, 16.757], [2.968, 1.95, 16.753], [7.975, 0.377, 16.95], [3.965, 0.377, 16.951], [1.977, 7.895, 17.254], [5.985, 7.895, 17.259], [7.975, 3.846, 17.252], [3.965, 3.844, 17.25], [1.983, 5.424, 17.405], [5.998, 5.421, 17.404], [-0.004, 1.657, 18.533], [4.006, 1.656, 18.53], [2.024, 3.24, 18.677], [6.035, 3.233, 18.679], [0.004, 7.21, 18.685], [3.996, 7.204, 18.694], [2.024, 6.707, 18.994], [6.042, 6.71, 18.982], [3.03, 5.135, 19.169], [7.044, 5.136, 19.18], [-0.002, 3.534, 19.306], [4.003, 3.532, 19.306], [2.01, 0.588, 19.709], [6.024, 0.586, 19.726], [1.012, 5.182, 19.845], [5.018, 5.18, 19.816], [3.01, 2.253, 20.254], [7.021, 2.253, 20.258], [8.008, 0.63, 20.381], [3.986, 0.64, 20.373], [1.001, 7.074, 20.572], [5.001, 7.069, 20.535], [3.019, 6.613, 20.895], [7.039, 6.584, 20.844], [0.997, 2.528, 20.857], [5.004, 2.53, 20.868], [3.036, 4.136, 21.053], [7.045, 4.126, 21.052]]}}], "notes_on_the_results": {"notes": ["the search could add or remove atoms at the chemical potentials given, as if from a reservoir, and the interface energy includes what that gained; had the two crystals been their only source, with pure elements left over, the same cells would give 1.63 J/m², or less if those elements reacted in turn", "the calculated gap is 0.2 to 0.4 eV narrower than the measured one"]}, "run_times": ["structure search with the learned potential PET-MAD (171 atoms): 965 s on 16 vCPUs (AMD EPYC).", "r²SCAN relaxation in our DFT code (171 atoms): 234 s on 16 vCPUs (Intel Xeon).", "r²SCAN single point in our DFT code (171 atoms): 1,235 s on 16 vCPUs (AMD EPYC)."]}